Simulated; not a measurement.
{"fragment": "NH2NH", "formula": "H3N2", "covered_by": "CH2CHCH2*, 3 in the cell, or 2.9 a nm²", "face": "Ru(0001)", "about": "Part of a network of reactions for the thermal atomic layer deposition of Ru on itself. The slab was cut from the crystal at rev-vdW-DF2's lattice (a = 2.711, c = 4.276 Å), and is 6.4 Å thick, with its lowest 50% of atoms held. In rev-vdW-DF2's tests of this slab with Cl, CO and an adatom, a finer k-mesh than the energies' moved an energy of adsorption by up to 0.01 eV (0.5%), a wider cell (where the site was the same) by 0.01 eV (0.6%), and more held layers by 0.07 eV (3.3%), where the percentages are of those energies' mean size.", "method": "Plane-wave PAW DFT in our DFT code. rev-vdW-DF2 made the structures and vibrations, from starts that learned potentials proposed, and r²SCAN+rVV10, optB88-vdW and RPBE are single points on those structures. optB88-vdW is close kin to rev-vdW-DF2, so their agreement shows little. RPBE has no dispersion, so it binds large fragments too weakly, to the slab and to each other. A star marks what is adsorbed. Energies are electronic, with no zero-point energy unless they say so. PET-MAD ran with D3 dispersion. The slab is Ru64, with its lowest 32 atoms held, in a cell of 1.02 nm² by 22.5 Å, with a dipole correction. Its k-mesh is 2×2 shifted for structures and 3×3 shifted for energies, which are extrapolated from a Gaussian smearing of 0.2 eV. Each energy had a search for lower electronic states. rev-vdW-DF2's also tested for a magnet, and the other methods have spin only where it found one. In a bond or a structure the slab's atoms are marked (s) and the layer's (l), and z is from the slab's highest atom under the layer alone. Atoms count as bonded within 1.22 times the sum of their covalent radii plus 0.1 Å, and hollows of different stacking aren't told apart. Wavenumbers are with the slab held still, so by the reduced mass the stretch of a bond to one of its atoms is too low, by up to about half where that atom is much the lighter. The layer is held still too, so the stretch of a heavy atom's bond to one of its light atoms can be several times too low. The layer's copies are spectators, and whatever the equation names is added to them. Every structure has that same count, which stay whole on the slab but are arranged anew, and its energy is taken against the layer alone, as its own search arranged it, which needn't be the lowest way. What is added can squeeze the spectators into the rest of a small cell, which can cost more than on a wide face at this coverage. Only a metal atom that is added, bare or in a complex, may bond to spectators, and not if one of its ligands is their like. Any other bond to one counts as another species, and so as another step. Whether such a layer would form, or last at a process's temperature, isn't tested here.", "the_layer_alone_in_rev-vdW-DF2": {"copies_by_their_bonds": {"C to 1 Ru (×3)": 2, "C to 1 Ru; C to 2 Ru (×2)": 1}}, "known_errors": ["Against 9 binding energies of H, O and small molecules on Ru, Rh and Ir, derived from measurements, the mean absolute error was 0.33 eV (29% of the mean size) in rev-vdW-DF2, 0.49 (43%) in r²SCAN+rVV10, 0.33 (29%) in optB88-vdW and 0.29 (25%) in RPBE. In rev-vdW-DF2, all of them were too strong. RPBE's error is mostly that of NH₃ and two alkanes, which it binds too weakly or not at all. In rev-vdW-DF2, 7 differences between them of over 0.2 eV (0.61 on average) were 25% off, and 100% had the right sign. So rev-vdW-DF2 missed our pass mark (0.2 eV and 25%, with differences under 50% off and 85% right in sign). Trends between faces are barely tested. No measured case had a halogen, a precursor or a large ligand, or was on Mo or a compound.", "That check is of clean faces. Among spectators only two values were checked, water's binding among O on Ru and CO's barrier to burning among O on Rh (with 0.44 of a layer, against the measured 0.5), and the mean absolute error was 0.18 eV (20% of the mean size) in rev-vdW-DF2, 0.33 (37%) in r²SCAN+rVV10, 0.18 (21%) in optB88-vdW and 0.27 (30%) in RPBE. These are too few for a pass.", "A lower arrangement may exist. A fragment that is no step's reactant has seldom had such a start.", "Of 161 random states and tops on covered faces, a search twice as long from another seed found one lower by over 0.1 eV for 29 (18%), by 1.12 eV at most, and only a higher one for 25. It found one for 1 of the 2 that had none.", "In 14 random cases with no spin in the narrower cells, VASP's r²SCAN+rVV10 gave the saddles' heights over their two ends within 0.008 eV of this program's on average (1.0% of their mean size), and 0.04 eV at worst."], "search": "The learned potential PET-MAD relaxed 72 starts, and then 48 changes to the lowest. Some were set aside, as a spectator broke up (1 start). Another learned potential relaxed the lowest again. DFT relaxed 5 of the proposed structures.", "reaction": "2 NH3(g) → NH2NH* + 1.5 H2(g)", "its_energy_eV": {"covered": {"rev-vdW-DF2": 0.49, "r²SCAN+rVV10": 0.51, "optB88-vdW": 0.46, "RPBE": 1.68, "range": "1.22 eV, 155% of their mean size (0.05 eV without RPBE)", "signs": "agree"}, "clean": {"rev-vdW-DF2": 0.04, "r²SCAN+rVV10": 0.05, "optB88-vdW": 0.08, "RPBE": 1.09}}, "rise_from_the_clean_face_eV": {"rev-vdW-DF2": 0.45, "r²SCAN+rVV10": 0.46, "optB88-vdW": 0.38, "RPBE": 0.59, "range": "0.21 eV, 45% of their mean size (0.08 eV without RPBE)", "signs": "agree"}, "in_rev-vdW-DF2": {"bonded": "N to 2 Ru; N to 1 Ru", "bonded_on_the_clean_face": "N to 2 Ru; N to 1 Ru", "bonds_to_the_slab_Å": {"N1–Ru(s)": [2.13, 2.13], "N3–Ru(s)": [2.2]}, "own_bonds_Å": {"N1–H2": 1.03, "N1–N3": 1.45, "N3–H4": 1.03, "N3–H5": 1.03}, "bader_charge_e": -0.32, "bader_charges_e": {"N1": -0.7, "H2": 0.34, "N3": -0.67, "H4": 0.36, "H5": 0.36}, "work_function_eV": {"the_layer_alone": 3.92, "with_it": 3.52}, "wavenumbers_cm-1": "194 223 319 358 469 582 679 886 1033 1186 1291 1538 3242 3268 3335", "to_the_nearest_spectators_Å": ["H5–H(l) 2.06", "H4–H(l) 2.41", "H4–H(l) 2.44"], "structure_Å": "N1 0.00 0.00 1.63; H2 -0.02 -0.62 2.45; N3 0.00 1.40 2.02; H4 0.84 1.63 2.56; H5 -0.85 1.63 2.55; Ru(s) -1.33 -0.20 -0.03; Ru(s) 1.29 -0.22 -0.05; Ru(s) -0.01 2.14 -0.06; H(l) -1.99 3.34 2.42; H(l) 3.14 2.05 1.98; H(l) 0.86 4.07 2.60"}, "run_times": ["a search for a fragment's layers with the learned potential PET-MAD (136 atoms): 3,846 s on 16 vCPUs (AMD EPYC).", "anneals by molecular dynamics, and relaxations with a learned potential, and not DFT (88 atoms): 125 s on one shared H100.", "relaxations with a learned potential, and not DFT, 2 runs (88 to 93 atoms): 1 to 2 s each on one shared H100.", "rev-vdW-DF2 relaxation of a slab in our DFT code, 9 runs (88 to 93 atoms): 64 to 266 s each on 16 vCPUs (AMD EPYC, Intel Xeon).", "rev-vdW-DF2 single point on a slab in our DFT code, with a search for lower electronic states, 4 runs (88 to 93 atoms): 33 to 490 s each on 16 vCPUs (AMD EPYC).", "a search for a fragment's poses with the learned potential PET-MAD (69 atoms): 149 s on 16 vCPUs (AMD EPYC).", "a search for a fragment's poses among spectators with the learned potential PET-MAD (93 atoms): 327 s on 16 vCPUs (AMD EPYC).", "r²SCAN+rVV10 single point on a slab in our DFT code, with a search for lower electronic states, 2 runs (88 to 93 atoms): 170 to 179 s each on 16 vCPUs (AMD EPYC, Intel Xeon).", "optB88-vdW single point on a slab in our DFT code, with a search for lower electronic states, 2 runs (88 to 93 atoms): 93 to 106 s each on 16 vCPUs (AMD EPYC, Intel Xeon).", "RPBE single point on a slab in our DFT code, with a search for lower electronic states, 2 runs (88 to 93 atoms): 37 to 78 s each on 16 vCPUs (AMD EPYC, Intel Xeon).", "rev-vdW-DF2 force constants of an adsorbate by finite differences in our DFT code (93 atoms): 362 s on 16 vCPUs (AMD EPYC)."]}